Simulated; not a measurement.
{"material": "amorphous SiO₂/largely crystalline HfO₂ with an oxide layer of 75% Y and 25% Mg", "family": "dipole layers between amorphous silica and largely crystalline hafnia", "design": {"dopant": "Mg", "codopant": "Y", "share": 75}, "added_cations_1e14_per_cm2": {"Mg": 1.81, "Y": 5.44}, "method": "Learned potentials made this structure. NEP89 quenched the two films, and PET-MAD relaxed them, and then, with every mass set to 25 u, melted the middle of the stack at 5000 K, held it at 3200 K for 4.5 ps, cooled it to 1400 K in 9 ps and then to 100 K, and relaxed it. r²SCAN at 500 eV (PAW, Γ point, dipole correction) then relaxed it for up to 12 steps, towards 0.12 eV/Å. Atoms tagged 0 stayed where the potentials put them, and those tagged 2 moved as one body. The undoped stacks' and crystalline oxides' values were calculated beforehand in the DFT code, with the same PAW files. A threshold shift is the vacuum step of a blank, which is the same stack with a layer of HfO₂, less this stack's.", "check_against_measurements": "This method missed its check: for six elements, differences between mean shifts were 0.32 V off, where 0.25 was allowed and predicting no change gives 0.44. That supports a large change's direction, and not its size. The other quantities are unchecked. Measured with Y alone, in other stacks: −0.14 V for 0.1 nm of its oxide, and −0.22 V for 0.7 nm (Zheng et al., IEEE Transactions on Electron Devices, 2022).", "limits": "There is no silicon channel, gate metal or fixed charge, and the layer was put at the interface by hand. The potentials have no explicit long-range electrostatics. PET-MAD's energies favour large dipoles more than r²SCAN's do, so it probably exaggerates differences between layers. The slab's free faces can set its gap. The melt's height is fixed by an assumed volume for each oxide, which the added thickness mostly repeats.", "note": "This is one small glass. Its step scatters from glass to glass by 0.6 to 1.2 V, depending on the layer, so only the mean of many is a prediction. A state's shares are as the DFT code divides it among the atoms, and another division would give other shares.", "zero_of_the_shifts": "The blank only adds HfO₂ to HfO₂, which should shift nothing, yet its vacuum step lies 0.26 ± 0.05 V from that of the stack with no layer, for an unknown cause. So the zero of these shifts is unsure by about that much, and those from the blank were mostly more negative than the measured ones.", "threshold_shift_of_all_cells_V": {"mean": -0.417, "standard_error": 0.074, "cells": 127, "mean_from_the_stack_with_no_layer": -0.151}, "r2SCAN": {"vacuum_step_hafnia_less_silica_eV": -1.835, "slab_gap_eV": 3.977, "highest_filled_state_shares": {"Si": 0.04, "O": 0.95, "Hf": 0.0, "Y": 0.01, "Mg": 0.0}, "lowest_empty_state_shares": {"Si": 0.0, "O": 0.39, "Hf": 0.61, "Y": 0.0, "Mg": 0.0}, "threshold_shift_V": -0.187, "largest_force_left_eV_per_angstrom": 0.084, "dopants": {"Mg": {"effective_coordination_number": 4.69, "oxygen_bond_angstrom": 2.041, "share_of_its_oxygens_on_Si": 0.9, "share_of_its_oxygens_on_Hf": 0.2}, "Y": {"effective_coordination_number": 5.19, "oxygen_bond_angstrom": 2.245, "share_of_its_oxygens_on_Si": 0.57, "share_of_its_oxygens_on_Hf": 0.5}}, "Si_O_Si_bridges": 39, "oxygens_on_one_Si": 18, "O_O_bonds": 0}, "structure_from_the_learned_potentials": {"cell_angstrom": [10.5, 10.5, 29.0], "elements": "Si O Si O Si O Si Si O O O Si O Si O O O Si O O O O Si O Si O O O O Si O O O O O O Si Si Si Si Si O O O O O Si O O O O O O O O O Si O O O Si Si O O O Si O Si O O Si Si O O Hf Hf O O Hf O Hf O O O O Hf Hf O Hf O Hf O O Hf O O O O O Hf O Hf O O O O Hf O O O O Hf O O Hf O O Hf Hf O O Hf O Hf Hf O Hf O O O Hf O O O Hf O O O O O O Hf Hf O Y O Mg O O O O O O Y O Y O Mg O Y Y O Y", "tags": "0101000011111101111111011001100100101110100001111000001000010100110100101212211221211221122211122111212111112212111122111222121212212212221212221111111111111111111", "positions_angstrom": [[3.743, 9.258, 7.375], [7.245, 5.342, 10.907], [0.996, 9.025, 6.533], [3.925, 1.6, 10.964], [5.669, 6.847, 7.541], [3.729, 0.395, 7.588], [1.188, 6.043, 6.214], [9.689, 3.949, 5.982], [8.851, 9.913, 9.951], [1.302, 7.763, 10.437], [9.502, 1.339, 13.382], [8.704, 0.924, 9.408], [9.935, 8.87, 12.267], [1.494, 4.207, 10.866], [6.398, 7.084, 8.966], [2.856, 7.768, 13.237], [4.682, 3.977, 11.12], [4.23, 8.607, 12.992], [0.148, 4.618, 10.081], [2.271, 0.783, 12.76], [6.19, 4.339, 13.292], [1.212, 2.969, 11.885], [3.985, 4.706, 6.335], [7.469, 9.695, 12.392], [1.995, 2.336, 13.141], [5.349, 4.508, 5.409], [6.988, 3.467, 7.243], [8.664, 1.753, 10.821], [3.415, 3.066, 13.598], [10.188, 5.199, 8.648], [9.614, 4.097, 7.61], [3.991, 9.573, 11.686], [8.946, 6.193, 8.933], [3.477, 3.138, 6.574], [2.039, 5.397, 11.816], [4.702, 2.614, 8.655], [7.547, 4.919, 12.462], [8.647, 9.178, 11.394], [3.981, 3.022, 10.044], [4.295, 1.884, 7.271], [8.418, 2.089, 12.388], [2.595, 9.152, 6.226], [4.532, 5.652, 7.586], [8.241, 4.316, 5.277], [0.747, 9.041, 8.144], [2.505, 3.614, 9.73], [1.428, 6.283, 15.742], [7.993, 7.713, 10.956], [7.455, 4.95, 16.118], [8.18, 1.117, 6.239], [0.695, 7.567, 5.867], [9.844, 1.242, 8.248], [0.072, 10.287, 6.045], [0.232, 5.026, 5.396], [1.393, 10.336, 18.554], [2.716, 5.594, 5.81], [6.854, 4.629, 6.092], [5.634, 1.477, 6.458], [7.288, 1.22, 8.65], [8.61, 3.701, 12.43], [9.772, 1.103, 6.597], [2.986, 0.281, 11.359], [5.046, 8.304, 7.038], [3.22, 8.6, 8.768], [4.246, 10.167, 17.988], [7.654, 6.557, 9.875], [6.85, 6.189, 6.601], [1.746, 8.889, 9.438], [0.929, 5.877, 7.825], [10.278, 2.436, 5.798], [10.003, 2.021, 14.814], [7.044, 1.832, 7.154], [6.859, 10.208, 17.765], [3.08, 3.042, 21.71], [5.589, 1.313, 17.898], [1.831, 6.534, 23.297], [5.935, 4.789, 23.72], [6.582, 3.124, 17.936], [3.073, 9.933, 19.57], [0.685, 4.785, 23.723], [1.832, 3.036, 23.296], [3.926, 1.312, 20.039], [8.33, 3.036, 21.711], [6.83, 1.33, 19.674], [8.783, 3.006, 15.135], [9.743, 8.284, 22.192], [7.082, 3.037, 23.297], [7.074, 8.346, 19.773], [3.053, 3.14, 19.547], [0.687, 8.285, 23.717], [4.494, 8.288, 22.192], [5.609, 10.038, 21.907], [4.286, 4.706, 20.076], [6.78, 3.348, 15.141], [7.187, 6.856, 17.669], [0.687, 1.287, 23.72], [8.329, 6.54, 21.71], [9.304, 3.05, 18.072], [9.785, 6.515, 18.029], [6.053, 5.102, 17.605], [3.128, 4.79, 23.669], [8.25, 6.662, 19.522], [0.357, 6.533, 21.907], [6.921, 1.831, 13.088], [4.352, 8.307, 20.022], [1.922, 8.053, 19.571], [8.042, 10.102, 19.534], [9.639, 8.233, 20.053], [0.36, 3.037, 21.906], [3.078, 10.036, 21.709], [7.512, 8.361, 14.915], [9.744, 4.785, 22.194], [1.875, 5.042, 19.348], [3.876, 2.742, 17.77], [10.428, 1.203, 18.107], [9.434, 1.245, 19.968], [8.379, 1.29, 23.668], [1.83, 10.035, 23.294], [0.389, 8.361, 18.359], [1.272, 2.686, 18.645], [4.478, 6.419, 17.966], [9.744, 1.287, 22.193], [5.936, 1.287, 23.722], [7.08, 6.537, 23.296], [7.924, 3.102, 19.563], [3.129, 8.287, 23.667], [3.273, 6.483, 19.593], [3.128, 1.288, 23.662], [7.034, 4.989, 19.492], [8.376, 4.788, 23.665], [4.494, 4.788, 22.193], [9.504, 4.794, 20.067], [8.379, 8.287, 23.669], [8.328, 10.038, 21.711], [0.175, 4.551, 18.398], [5.608, 3.037, 21.908], [3.079, 6.537, 21.71], [5.937, 8.29, 23.719], [10.292, 1.115, 16.105], [0.355, 10.036, 21.907], [8.113, 6.121, 13.363], [4.496, 1.287, 22.191], [7.082, 10.037, 23.298], [5.608, 6.539, 21.905], [3.001, 3.644, 15.89], [1.069, 2.578, 14.484], [5.17, 2.642, 12.465], [1.102, 4.858, 16.588], [1.931, 10.359, 10.222], [0.219, 6.626, 14.71], [9.456, 9.836, 18.05], [5.25, 7.34, 12.679], [6.039, 1.567, 15.832], [8.595, 6.704, 15.605], [2.758, 5.685, 14.962], [3.915, 5.584, 12.976], [1.498, 7.5, 16.83], [7.126, 7.772, 13.002], [4.86, 9.533, 14.145], [5.648, 8.403, 18.094], [6.788, 10.332, 14.47], [5.06, 4.279, 15.89], [0.872, 7.337, 12.472]]}, "structure_after_r2SCAN": {"cell_angstrom": [10.5, 10.5, 29.0], "elements": "Si O Si O Si O Si Si O O O Si O Si O O O Si O O O O Si O Si O O O O Si O O O O O O Si Si Si Si Si O O O O O Si O O O O O O O O O Si O O O Si Si O O O Si O Si O O Si Si O O Hf Hf O O Hf O Hf O O O O Hf Hf O Hf O Hf O O Hf O O O O O Hf O Hf O O O O Hf O O O O Hf O O Hf O O Hf Hf O O Hf O Hf Hf O Hf O O O Hf O O O Hf O O O O O O Hf Hf O Y O Mg O O O O O O Y O Y O Mg O Y Y O Y", "tags": "0101000011111101111111011001100100101110100001111000001000010100110100101212211221211221122211122111212111112212111122111222121212212212221212221111111111111111111", "positions_angstrom": [[3.743, 9.258, 7.375], [7.282, 5.304, 10.84], [0.996, 9.025, 6.533], [3.89, 1.598, 10.891], [5.669, 6.847, 7.541], [3.729, 0.395, 7.588], [1.188, 6.043, 6.214], [9.689, 3.949, 5.982], [8.857, 9.923, 9.938], [1.294, 7.654, 10.332], [9.658, 1.272, 13.155], [8.708, 0.924, 9.383], [10.011, 8.857, 12.196], [1.498, 4.18, 10.808], [6.398, 7.084, 8.966], [2.92, 7.773, 13.09], [4.681, 3.977, 11.055], [4.302, 8.589, 12.869], [0.13, 4.607, 10.079], [2.311, 0.703, 12.703], [6.27, 4.298, 13.153], [1.263, 2.891, 11.768], [3.985, 4.706, 6.335], [7.546, 9.662, 12.386], [2.065, 2.27, 13.015], [5.349, 4.508, 5.409], [6.988, 3.467, 7.243], [8.691, 1.824, 10.73], [3.499, 2.976, 13.442], [10.188, 5.199, 8.648], [9.614, 4.097, 7.61], [4.096, 9.589, 11.578], [8.946, 6.193, 8.933], [3.477, 3.138, 6.574], [2.071, 5.34, 11.764], [4.702, 2.614, 8.655], [7.624, 4.894, 12.38], [8.7, 9.156, 11.362], [3.95, 3.027, 10.001], [4.295, 1.884, 7.271], [8.516, 2.088, 12.304], [2.595, 9.152, 6.226], [4.532, 5.652, 7.586], [8.241, 4.316, 5.277], [0.747, 9.041, 8.144], [2.498, 3.637, 9.641], [1.603, 6.192, 15.496], [8.023, 7.703, 10.928], [7.63, 4.821, 15.858], [8.18, 1.117, 6.239], [0.695, 7.567, 5.867], [9.844, 1.242, 8.248], [0.072, 10.287, 6.045], [0.232, 5.026, 5.396], [1.588, 10.208, 18.243], [2.716, 5.594, 5.81], [6.854, 4.629, 6.092], [5.634, 1.477, 6.458], [7.288, 1.22, 8.65], [8.718, 3.698, 12.423], [9.772, 1.103, 6.597], [3.02, 0.24, 11.294], [5.046, 8.304, 7.038], [3.22, 8.6, 8.768], [4.417, 10.03, 17.613], [7.661, 6.555, 9.852], [6.85, 6.189, 6.601], [1.74, 8.845, 9.419], [0.929, 5.877, 7.825], [10.278, 2.436, 5.798], [10.138, 1.845, 14.626], [7.044, 1.832, 7.154], [7.038, 10.149, 17.398], [3.299, 2.92, 21.339], [5.704, 1.214, 17.673], [2.05, 6.412, 22.925], [6.153, 4.666, 23.349], [6.792, 2.985, 17.585], [3.291, 9.794, 19.21], [0.904, 4.663, 23.351], [2.051, 2.914, 22.925], [4.182, 1.191, 19.653], [8.548, 2.914, 21.339], [7.026, 1.216, 19.375], [8.861, 2.703, 15.051], [9.962, 8.162, 21.821], [7.3, 2.915, 22.926], [7.264, 8.246, 19.383], [3.231, 3.051, 19.22], [0.906, 8.163, 23.345], [4.713, 8.166, 21.821], [5.827, 9.916, 21.535], [4.504, 4.607, 19.693], [6.896, 3.195, 14.961], [7.356, 6.709, 17.386], [0.905, 1.165, 23.348], [8.547, 6.417, 21.338], [9.519, 2.91, 17.737], [9.963, 6.397, 17.694], [6.21, 4.978, 17.334], [3.346, 4.668, 23.297], [8.436, 6.545, 19.18], [0.576, 6.411, 21.535], [7.025, 1.815, 13.008], [4.569, 8.184, 19.64], [2.117, 7.95, 19.27], [8.216, 9.992, 19.176], [9.838, 8.095, 19.711], [0.578, 2.915, 21.535], [3.297, 9.914, 21.337], [7.474, 8.246, 14.899], [9.963, 4.662, 21.822], [2.077, 4.915, 19.012], [4.076, 2.662, 17.485], [10.644, 1.064, 17.788], [9.642, 1.119, 19.626], [8.597, 1.168, 23.297], [2.049, 9.913, 22.922], [0.59, 8.258, 18.053], [1.482, 2.568, 18.277], [4.653, 6.335, 17.599], [9.963, 1.165, 21.821], [6.155, 1.164, 23.35], [7.299, 6.415, 22.924], [8.132, 2.971, 19.208], [3.347, 8.165, 23.296], [3.464, 6.387, 19.215], [3.347, 1.166, 23.29], [7.245, 4.847, 19.186], [8.594, 4.666, 23.294], [4.713, 4.666, 21.822], [9.709, 4.675, 19.719], [8.598, 8.165, 23.297], [8.547, 9.916, 21.34], [0.366, 4.417, 18.071], [5.826, 2.915, 21.536], [3.298, 6.415, 21.338], [6.156, 8.167, 23.348], [10.515, 0.839, 15.808], [0.574, 9.914, 21.535], [8.197, 6.115, 13.244], [4.715, 1.165, 21.819], [7.301, 9.915, 22.926], [5.826, 6.417, 21.534], [3.16, 3.561, 15.646], [1.148, 2.542, 14.351], [5.252, 2.605, 12.346], [1.266, 4.757, 16.29], [1.911, 10.293, 10.225], [0.353, 6.562, 14.533], [9.637, 9.704, 17.722], [5.312, 7.328, 12.512], [6.004, 1.479, 15.607], [8.721, 6.616, 15.442], [2.937, 5.62, 14.732], [4.032, 5.553, 12.762], [1.746, 7.381, 16.596], [7.153, 7.739, 12.947], [4.946, 9.464, 14.048], [5.861, 8.298, 17.628], [6.868, 10.261, 14.439], [5.207, 4.203, 15.66], [0.932, 7.307, 12.386]]}, "run_times": ["melt and quench of 2 cells with the learned potential PET-MAD, 64 runs (163 atoms): 2,088 to 6,359 s each on 4 vCPUs (AMD EPYC, Intel Xeon).", "r²SCAN relaxation, 127 runs (163 atoms): 118 to 863 s each on 16 vCPUs (AMD EPYC, Intel Xeon).", "HSE06 single point, 4 runs (163 atoms): 732 to 803 s each on 16 vCPUs (AMD EPYC, Intel Xeon)."]}